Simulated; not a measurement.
{"formula": "Y2PdZn16", "space_group": "R3m", "property": "electric field gradients and quadrupole couplings", "method": {"name": "r²SCAN", "program": "our DFT code", "known_error": "In our tests on 74 crystals, 83 quadrupole couplings of various elements lay typically 10% from the measured ones, and within 25% four times in five, though small ones can be far off."}, "notes": ["The gradients are for atoms at rest. Vzz is the tensor's principal value of largest size. A coupling is the size of eQVzz/h, for the isotope's tabulated quadrupole moment Q (Stone, IAEA, INDC(NDS)-0833, 2021). A site's number counts its element's sites in the structure's order.", "The gradient at Pd is what is left of large parts that cancel. In our repeats of gradients over 0.3 × 10²¹ V/m² that passed our other checks, our DFT code's and VASP's sizes differed by over a quarter at 3 of 36 sites of Pd and 12 of 55 of Pt."], "caution": "Some of these results are doubtful; see the notes after them.", "structure": {"cell": {"a": 8.855, "c": 12.984}, "sites": [["Y", "3a", 0, 0, 0], ["Y", "3a", 0, 0, 0.3271], ["Pd", "3a", 0, 0, 0.5642], ["Zn", "3a", 0, 0, 0.7654], ["Zn", "9b", 0.1641, 0.8359, 0.1482], ["Zn", "9b", 0.1653, 0.8347, 0.4947], ["Zn", "9b", 0.1714, 0.8286, 0.8427], ["Zn", "18c", 0.0412, 0.3742, 0.3276]], "relaxed_in": "r²SCAN", "starting_structure": "a calculated one from the Alexandria database"}, "values": {"sites": {"Y1": {"Vzz_1e21_V_per_m2": -0.19, "asymmetry": 0.0}, "Y2": {"Vzz_1e21_V_per_m2": -1.46, "asymmetry": 0.0}, "Pd": {"Vzz_1e21_V_per_m2": -0.5, "asymmetry": 0.0, "isotope": "105Pd", "quadrupole_coupling_size_MHz": 7.94, "highest_NQR_line_MHz": 2.38}, "Zn1": {"Vzz_1e21_V_per_m2": -3.17, "asymmetry": 0.0, "Vzz_axis": "along c (towards a neighbouring Pd)", "isotope": "67Zn", "quadrupole_coupling_size_MHz": 9.34, "highest_NQR_line_MHz": 2.8}, "Zn2": {"Vzz_1e21_V_per_m2": 1.68, "asymmetry": 0.67, "Vzz_axis": "along c", "isotope": "67Zn", "quadrupole_coupling_size_MHz": 4.94, "highest_NQR_line_MHz": 1.38}, "Zn3": {"Vzz_1e21_V_per_m2": 1.39, "asymmetry": 0.23, "Vzz_axis": "at right angles to c", "isotope": "67Zn", "quadrupole_coupling_size_MHz": 4.1, "highest_NQR_line_MHz": 1.22}, "Zn4": {"Vzz_1e21_V_per_m2": 1.32, "asymmetry": 0.98, "isotope": "67Zn", "quadrupole_coupling_size_MHz": 3.9, "highest_NQR_line_MHz": 1.03}, "Zn5": {"Vzz_1e21_V_per_m2": -2.63, "asymmetry": 0.7, "Vzz_axis": "at 43° to its shortest bond (to Zn)", "isotope": "67Zn", "quadrupole_coupling_size_MHz": 7.75, "highest_NQR_line_MHz": 2.16}}}, "ground_state": {"method": "r²SCAN", "program": "our DFT code", "energy_above_hull_meV_per_atom": 0, "magnetic_order": "none"}, "notes_on_the_results": {"notes": ["At Y1, Y2 and Pd, a coarser mesh of k-points may change the gradient by up to a quarter, or by 0.04 × 10²¹ V/m² where it is small.", "Where the asymmetry is near 1, Vzz's sign and axis say little."]}, "run_times": {"this_property": ["Our DFT code, r²SCAN single point with electric field gradients, 2 runs (19 atoms): 30 s (400 k-points) and 44 s (704 k-points) on 16 vCPUs (AMD EPYC)."]}}